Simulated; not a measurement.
{"series": "Binding of Br⁻, to give Co(II) with n × bromide, at a net charge of +2 − n", "what_changes": "the number of ligands, n", "about": "These values are gathered from the members' own records, and the series may have further members that aren't given here. A pair of members is compared in the methods that have both. The methods disagree on it if two put it in opposite orders, each by more than any stated margin, and it's otherwise too close to tell if one is within that margin. Signs are counted likewise. A percentage is null where the mean size is within the margin. Agreement between methods doesn't show that they're right.", "quantities": [{"quantity": "log₁₀ K of binding, with 12 outer waters", "methods_and_checks": ["Single points in def2-TZVPD and SMD water, with any CCSD(T) in a local approximation (DLPNO) and near its basis limit, on B3LYP-D4's structures and vibrations of the lowest forms that a learned potential proposed, at 25 °C. Any CCSD(T) has ωB97M-V's outer waters. All methods share their arrangements, which scatter by about 6 kJ/mol a solute, so small differences between members may be chance. Against 553 binding constants that were measured, or follow from measured constants, ωB97M-V's values with 12 outer waters were 2.5 powers of ten off on average (50% of their mean size), with a mean error of +1.8. The other methods' average misses were: PBE0-D3(BJ) 3.3, r²SCAN-D4 2.9, CCSD(T) 2.5 (on 131). Between like-charged cases that differ only in the ion or the ligand, the 2741 changes were off by 67% of their measured mean size, and 92% of the 1754 of a power of ten or more had the right sign. Within one oxidation state, the 2708 changes were off by 67% of their measured mean size, and 92% of the 1736 of a power of ten or more had the right sign. The check of ωB97M-V, whose marks were 2 powers of ten, 50% and 85%, was missed."], "members": [{"member": "n = 1", "note": "[Co(H₂O)₆]²⁺ + Br⁻ ⇌ [CoBr(H₂O)₅]⁺ + H₂O.", "ωB97M-V": 0.4, "PBE0-D3(BJ)": 1.3, "r²SCAN-D4": 1.0}, {"member": "n = 2", "note": "[CoBr(H₂O)₅]⁺ + Br⁻ ⇌ [CoBr₂(H₂O)₄] + H₂O.", "ωB97M-V": -2.8, "PBE0-D3(BJ)": -2.2, "r²SCAN-D4": -3.1}], "agreement": {"margin": 0.5, "all methods": {"on_each_member's_sign": {"agree": 1, "disagree": 0, "too_close_to_tell": 1}, "on_each_pair's_order": {"agree": 1, "disagree": 0}}, "PBE0-D3(BJ) against ωB97M-V": {"on_each_member's_sign": {"agree": 1, "disagree": 0, "too_close_to_tell": 1}, "on_each_pair's_order": {"agree": 1, "disagree": 0}, "mean_difference": 0.75, "mean_absolute_difference_as_percent_of_the_mean_size": 46.9, "mean_absolute_difference_in_changes_between_members_as_percent_of_their_mean_size": 9.4}, "r²SCAN-D4 against ωB97M-V": {"on_each_member's_sign": {"agree": 1, "disagree": 0, "too_close_to_tell": 1}, "on_each_pair's_order": {"agree": 1, "disagree": 0}, "mean_difference": 0.15, "mean_absolute_difference_as_percent_of_the_mean_size": 28.1, "mean_absolute_difference_in_changes_between_members_as_percent_of_their_mean_size": 28.1}}}, {"quantity": "log₁₀ K of binding, with no outer waters", "methods_and_checks": ["Single points in def2-TZVPD and SMD water, with any CCSD(T) in a local approximation (DLPNO) and near its basis limit, on B3LYP-D4's structures and vibrations of the lowest forms that a learned potential proposed, at 25 °C. Each species' form was chosen by ωB97M-V, allowing for outer waters, and so needn't be its lowest without them, or in another method. Against 553 binding constants that were measured, or follow from measured constants, ωB97M-V's values with no outer waters were 9.3 powers of ten off on average (185% of their mean size), with a mean error of +9.3. The other methods' average misses were: PBE0-D3(BJ) 10.0, r²SCAN-D4 10.1, LC-ωPBE-D3(BJ) 10.4, CCSD(T) 9.1 (on 188). Between like-charged cases that differ only in the ion or the ligand, the 2741 changes were off by 121% of their measured mean size, and 93% of the 1754 of a power of ten or more had the right sign. Within one oxidation state, the 2708 changes were off by 120% of their measured mean size, and 93% of the 1736 of a power of ten or more had the right sign. The check of ωB97M-V, whose marks were 2 powers of ten, 50% and 85%, was missed."], "members": [{"member": "n = 1", "note": "[Co(H₂O)₆]²⁺ + Br⁻ ⇌ [CoBr(H₂O)₅]⁺ + H₂O.", "ωB97M-V": 5.3, "PBE0-D3(BJ)": 5.8, "r²SCAN-D4": 5.9, "LC-ωPBE-D3(BJ)": 6.0}, {"member": "n = 2", "note": "[CoBr(H₂O)₅]⁺ + Br⁻ ⇌ [CoBr₂(H₂O)₄] + H₂O.", "ωB97M-V": 4.3, "PBE0-D3(BJ)": 4.9, "r²SCAN-D4": 4.8, "LC-ωPBE-D3(BJ)": 5.0}], "agreement": {"margin": 0.5, "all methods": {"on_each_member's_sign": {"agree": 2, "disagree": 0}, "on_each_pair's_order": {"agree": 1, "disagree": 0}}, "PBE0-D3(BJ) against ωB97M-V": {"on_each_member's_sign": {"agree": 2, "disagree": 0}, "on_each_pair's_order": {"agree": 1, "disagree": 0}, "mean_difference": 0.55, "mean_absolute_difference_as_percent_of_the_mean_size": 11.5, "mean_absolute_difference_in_changes_between_members_as_percent_of_their_mean_size": 10.0}, "r²SCAN-D4 against ωB97M-V": {"on_each_member's_sign": {"agree": 2, "disagree": 0}, "on_each_pair's_order": {"agree": 1, "disagree": 0}, "mean_difference": 0.55, "mean_absolute_difference_as_percent_of_the_mean_size": 11.5, "mean_absolute_difference_in_changes_between_members_as_percent_of_their_mean_size": 10.0}, "LC-ωPBE-D3(BJ) against ωB97M-V": {"on_each_member's_sign": {"agree": 2, "disagree": 0}, "on_each_pair's_order": {"agree": 1, "disagree": 0}, "mean_difference": 0.7, "mean_absolute_difference_as_percent_of_the_mean_size": 14.6, "mean_absolute_difference_in_changes_between_members_as_percent_of_their_mean_size": 0.0}}}, {"quantity": "the product's shortest bond from the centre to that ligand, in Å", "methods_and_checks": ["B3LYP-D4 in C-PCM water, with no outer waters. Each species' form was chosen by ωB97M-V, allowing for outer waters, and so needn't be its lowest without them, or in another method."], "members": [{"member": "n = 1", "note": "In [CoBr(H₂O)₅]⁺.", "B3LYP-D4": 2.541}, {"member": "n = 2", "note": "In [CoBr₂(H₂O)₄].", "B3LYP-D4": 2.577}]}]}